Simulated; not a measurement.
{"formula": "ZnV2O6", "space_group": "C2/m", "property": "electronic permittivity and Born charges", "method": {"name": "HSE06 perturbation theory, with the ions held, on the structure from r²SCAN", "program": "dft", "known_error": "In our tests of HSE06 on 19 crystals without moments, the electronic permittivity was typically 2% from the measured one, and at worst 35% too low."}, "notes": ["The indices and the reflectance, at normal incidence, hold well below the gap and above the vibrations, and the polarisability is by Clausius and Mossotti's relation. A single permittivity is a mean over directions, and the single index and the reflectance follow from the mean electronic permittivity. The principal indices are listed lowest first, and the birefringence is their spread.", "Tensors have x along a and y in the plane of a and b, and a Born tensor is that of the atom at its site's listed position, with a row for each direction of the field. An element's sites are numbered in the structure's order.", "The structure's stability wasn't tested in HSE06.", "The remaining notes are on the crystal's structure and ground state.", "A measured crystal that otherwise matches it is reported with a distortion to a lower symmetry, which the calculated one lacks.", "In our tests on thirteen oxides of pentavalent V, the gap in r²SCAN was from 13% narrower than the measured one to 30% wider, and more often wider."], "values": {"electronic_permittivity": 4.79, "refractive_index": 2.19, "principal_refractive_indices": [2.06, 2.22, 2.281], "birefringence": 0.22, "reflectance_below_the_gap": 0.139, "electronic_polarisability_Å3_per_formula_unit": 13.4, "electronic_permittivity_tensor": [[4.93, 0, -0.01], [0, 5.2, 0], [-0.01, 0, 4.24]], "born_charges_e": [{"site": "Zn", "mean": 2.83, "tensor": [[3.17, 0, -0.89], [0, 2.39, 0], [0.55, 0, 2.94]]}, {"site": "V", "mean": 5.08, "tensor": [[5.12, 0, 0.7], [0, 6.35, 0], [-0.16, 0, 3.77]]}, {"site": "O1", "mean": -1.93, "tensor": [[-3.53, 0, 0.59], [0, -0.94, 0], [0.5, 0, -1.33]]}, {"site": "O2", "mean": -2.68, "tensor": [[-1.28, 0, 0.47], [0, -5.33, 0], [0.69, 0, -1.43]]}, {"site": "O3", "mean": -1.88, "tensor": [[-1.9, 0, -1.31], [0, -1.28, 0], [-1.31, 0, -2.48]]}]}, "structure": {"cell": {"a": 9.265, "b": 3.478, "c": 6.633, "beta": 110.35}, "sites": [["Zn", "2a", 0, 0, 0], ["V", "4i", 0.1958, 0, 0.6607], ["O", "4i", 0.0379, 0, 0.7276], ["O", "4i", 0.3059, 0, 0.4325], ["O", "4i", 0.3458, 0, 0.8888]], "relaxed_in": "r²SCAN", "starting_structure": "a measured one from the Crystallography Open Database"}, "ground_state": {"method": "r²SCAN", "program": "dft", "energy_above_hull_meV_per_atom": 4, "magnetic_order": "none"}, "notes_on_the_results": {"notes": ["The remaining notes are on the crystal's structure and ground state.", "The crystal's relaxation began in space group C2 with 9 atoms in the primitive cell, and ended within 0.03 Å of the higher symmetry of space group C2/m."]}, "run_times": {"this_property": ["HSE06 single point (9 atoms, 50 k-points): 17 s on 16 vCPUs (AMD EPYC).", "HSE06 DFPT permittivity and Born charges with their ground state (9 atoms, 50 k-points, 72-point k-mesh for the field's response in a reduced basis, 32-point k-mesh for the exact exchange in that response): 18 min on 32 vCPUs (Intel Xeon).", "Together these used 9.4 vCPU-hours."]}}